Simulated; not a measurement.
{"formula": "V5Ge3C", "space_group": "P6_3/mcm", "property": "plasma frequency and Fermi velocity", "method": {"name": "r²SCAN", "program": "The DFT code and BoltzTraP2 26.3.1", "known_error": "In our tests on 28 metals, its plasma frequencies missed the measured ones by 13% in the median and were mostly too high, most of all in the magnets Fe and FeSn, at 1.7 and 2.6 times the measured."}, "notes": ["BoltzTraP2 interpolated the bands from 1879 irreducible k-points. The sums over the Fermi surface are at 300 K, without spin–orbit coupling. The plasma frequency is Drude's, unscreened. All electrons are taken to have one mean free path λ, which isn't calculated. Correlations that make electrons heavier are left out.", "These are the figures of the magnetic order that is given, and can change much with that order."], "caution": "The crystal's structure or ground state is in some doubt; see the notes after the results.", "structure": {"cell": {"a": 7.216, "c": 5.069}, "sites": [["V", "4d", "1/3", "2/3", 0], ["V", "6g", 0.2252, 0, 0.25], ["Ge", "6g", 0.5942, 0, 0.25], ["C", "2b", 0, 0, 0]], "relaxed_in": "r²SCAN", "starting_structure": "a calculated one from the Open Quantum Materials Database"}, "values": {"plasma_frequency_eV": 1.79, "rms_fermi_velocity_1e5_m_per_s": 1.65, "resistivity_times_mean_free_path_1e-16_ohm_m2": 27.8, "lowest_plasma_frequency_eV": 1.7, "highest_plasma_frequency_eV": 1.95, "resistivity_times_mean_free_path_along_best_axis_1e-16_ohm_m2": 23.4, "resistivity_times_mean_free_path_along_worst_axis_1e-16_ohm_m2": 30.8}, "ground_state": {"method": "r²SCAN", "program": "dft", "energy_above_hull_meV_per_atom": 21, "magnetic_order": "antiferromagnetic"}, "notes_on_the_results": {"notes": ["The plasma frequency is 1.70 eV in the ab plane and 1.95 along c, with a root mean square of 1.79. On their own k-mesh, these sums have 0.57 states per eV and atom at the Fermi level.", "The resistivity times λ is 30.8 × 10⁻¹⁶ Ω m² in the ab plane and 23.4 along c, with a harmonic mean of 27.8.", "The remaining notes are on the crystal's structure and ground state.", "DFT often gives a metal weak moments that the real one lacks, so this one's may not be real."]}, "run_times": {"this_property": ["r²SCAN single point with band energies, 11 runs (18 atoms, 420 k-points, spin-polarised): from 76 s (bands at 103 k-points) to 4.4 min (bands at 340 k-points) on 16 vCPUs, summing to 30 min.", "BoltzTraP2, band interpolation and Boltzmann transport, 4 runs (18 atoms, 20 bands): from 6 s (103 irreducible k-points) to 22 s (1,879 irreducible k-points) on 4 vCPUs, summing to 41 s.", "Together these used 8.1 vCPU-hours."]}}